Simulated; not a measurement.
{"defect": "a vacancy of O", "place": "3.5 Å into the monoclinic ZrO₂ from interface 2, monoclinic ZrO₂(001) over amorphous SiO₂", "stack": "monoclinic ZrO₂(001) on amorphous SiO₂", "series": ["the O vacancy in a stack of monoclinic ZrO₂(001) on amorphous SiO₂, by its depth at interface 2, monoclinic ZrO₂(001) over amorphous SiO₂"], "model": "The clean cell has 267 atoms and is 11.6 × 11.7 Å in the plane. It repeats 13 Å of monoclinic ZrO₂ and 14 Å of amorphous SiO₂, with no vacuum. The periodic stack has 13 Å of monoclinic ZrO₂(001), at its own lattice, and 14 Å of amorphous SiO₂, with two abrupt interfaces and no hydrogen. The glass was melted and quenched between the crystal's faces, with springs to keep the crystal whole, on the learned potential NEP89, and then annealed on the learned potential PET-MAD, while a restraint kept the layers from polarising along the normal. This one was chosen from 8 that r²SCAN relaxed, by their energies, gaps, built-in fields and odd coordinations. It was made with Hf, of which Zr then replaced all. r²SCAN aged it by keeping whichever of 419 local disturbances lowered it, and relaxed its atoms and its period. It is one model of many possible local structures.", "method": "Plane-wave PAW DFT in our DFT code, with waves that fade out about a cutoff of 510 eV and end at 561, the one k-point (¼, ¼, ¼) and 0.01 eV of Gaussian smearing. The meta-GGA r²SCAN and the screened hybrid HSE06 each relaxed all the atoms, at a fixed lattice. The learned potential PET-MAD, which knows no charge, relaxed 36 starts near this site and proposed 6 forms. Rough neutral single points, and then the relaxed states' orbitals, suggested which charges could be stable with the Fermi level between about -0.2 and 5.5 eV on HSE06's scale below. No charge past ±4 was tried, nor past ±2 in a cell that differs from the clean one only by an O atom or an added H. r²SCAN relaxed the likeliest forms, and some that were built by rule, with the charge +2, +1 or 0. In each charge that it held, it also relaxed any new form among the lowest two that another learned potential found from those forms and 32 or more distortions. That search had two rounds, whose starts and forms are counted together, repeats included. The second had more and other distortions, and handed up to twice as many forms to r²SCAN. HSE06 relaxed the lowest of them and further starts, with the charge +2, +1 or 0. Each charge's lowest state was then solved again, in every functional, with a free spin and a search for lower electronic states. A charge counts only if it stays at the defect. Its periodic images are removed by this study's own solution of Komsa and Pasquarello's model, with a Gaussian charge and a fitted dipole between layers of calculated permittivity, lined up at the far atoms. As a check, HSE06 relaxed each state again in a cell of twice the area, without that search. A layer's band edges are calculated apart, in the same functional on a k-mesh, and lined up by the potential at its inner atoms. They are the bulk material's, and lack a thin layer's confinement, though a monolayer's are those of the lone sheet. A crystal's have r²SCAN's shift from spin–orbit coupling, which nothing else has, and a glass's lie in the tails of its bands. No energy has vibrations or temperature.", "known_errors": "Against 10 measured levels of dangling bonds at Si and SiC under SiO₂, HSE06 was 0.58 eV off on average (28% of the gap). That failed our check, as it did no better between like cases than predicting no change. On Si its +1/0 levels were on average 0.31 eV too low (28%), and its 0/−1 levels 0.13 eV too high (12%). On SiC those of a C adatom over a second-layer C, which may not be the measured centre, were 2.01 eV too high (62%). Against 46 measured levels of main-group defects in bulk crystals, placed in the middle of such stacks' channels, HSE06 gave a value for 43, and was 0.13 eV off on average (7% of the gap). That missed our marks, but beat predicting no change between like cases. Against 24 measured levels of transition metals placed likewise, HSE06 was 0.18 eV off on average (13% of the gap). That passed our check. Against 9 measured levels in insulators, which are less surely assigned, HSE06 gave a value for 7, and was 0.54 eV off on average (8% of the insulator's calculated gap), mostly too low. That missed our marks, but beat predicting no change between like cases. Against 36 measured valence offsets at insulators, HSE06 was 0.73 eV off on average (36% of their size), mostly too low. That missed our marks, but beat predicting no change between like cases. HSE06's isotropic hyperfine couplings were a median of 22% from 9 measured ones. That missed our marks, but beat predicting no change between like cases. A 4×4 k-mesh moved r²SCAN's formation energies of seven defects by up to 0.03 eV (about 1%) in a stack on Si that is 12 Å wide, and a Si vacancy's by 0.18 eV (about 5%) in one of 11 Å. The search for forms had one round unless the method says two, and it can miss a lower one, above all in a glass. After one round, a harder search put some charge over 0.1 eV lower in r²SCAN in 18 of 70 random defects, by 0.55 eV on average (19% of those formation energies) and up to 1.3. After two, a third round did so in 8 of 50 others, by 0.47 eV on average (23% of those formation energies) and up to 1.0. A state with fewer than two unpaired electrons had our DFT code's light search for lower electronic states, and its standard one lowered none of 180 such states. In 139 defects, VASP's r²SCAN levels on the same structures differed by 0.02 eV on average (0.8% of the first layer's HSE06 gap).", "notes": ["In HSE06's charge +2 every held start rebonded, so that the defect left the site at which it was made, or spread into the glass. A level to a charge that stayed includes that rearrangement, which needn't be undone when the carrier returns.", "In r²SCAN charge +1 lies 0.20 eV lower, by its relaxation alone, once the defect has moved to a site nearby, which isn't counted here."], "conventions": "Edges, levels and orbitals count from each functional's own valence edge of monoclinic ZrO₂, where that layer comes nearest to the defect. A formation energy has the Fermi level there, and exchanges atoms with O₂ molecules. Atoms keep their numbers in the clean stack. The near atoms' places count from the defect's centre, with z across the layers. Each is at its periodic image nearest that, so a bond may cross the cell's edge. An IAO charge is an atom's charge in our DFT code's intrinsic atomic orbitals. A distortion includes any shift of whole layers against each other, which so small a cell can exaggerate.", "the_site_in_the_clean_stack_in_HSE06": {"atoms": [{"atom": "O99", "bonds_angstrom": ["Zr 2.069", "Zr 2.084", "Zr 2.095"], "bond_angles_degrees": [99.7, 111.6, 148.6], "iao_charge": -0.78}], "distances_between_its_neighbours_angstrom": [3.19, 3.44, 4.0]}, "band_edges_eV": {"HSE06": {"monoclinic ZrO₂": {"valence": 0.0, "conduction": 5.21}, "amorphous SiO₂": {"valence": -0.61, "conduction": 6.86}}, "HISS": {"monoclinic ZrO₂": {"valence": 0.0, "conduction": 6.04}, "amorphous SiO₂": {"valence": -0.68, "conduction": 7.87}}, "TASK": {"monoclinic ZrO₂": {"valence": 0.0, "conduction": 4.91}, "amorphous SiO₂": {"valence": -0.53, "conduction": 7.97}}, "r²SCAN": {"monoclinic ZrO₂": {"valence": 0.0, "conduction": 4.15}, "amorphous SiO₂": {"valence": -0.46, "conduction": 5.91}}, "G₀W₀ from HSE06, in the bulk crystal, on HSE06's scale, with no like correction to the defect's levels": {"known_error": "G₀W₀'s edges aren't shown to be better than the hybrids'. It has no vertex terms or vibrations, its gap of Si is 1.41 eV, or 26% over the 1.12 measured at room temperature, and a start from r²SCAN made seven crystals' gaps 6 to 15% narrower.", "monoclinic ZrO₂": {"valence": -0.73, "conduction": 5.27}}}, "lowest held charges as the Fermi level rises through the gap of monoclinic ZrO₂": {"HSE06": ["+2", "+1", "0"], "HISS": ["+2", "+1", "0"], "TASK": ["+2", "+1", "0"], "r²SCAN": ["+2", "+1", "0"]}, "charge_transition_levels": [{"charges": "+2/+1", "eV": {"HSE06": 4.01, "HISS": 4.7, "TASK": 3.44, "r²SCAN": 3.27}, "against monoclinic ZrO₂": {"in the gap": ["HSE06", "HISS", "TASK", "r²SCAN"]}, "in_HSE06": {"both_charges_can_be_the_lowest": true, "mass_weighted_distortion_angstrom_root_u": 10.3, "note": "The two charges differ in their bonds, so the distortion and any relaxation energy include that rebonding, which may have a barrier.", "from the edges of monoclinic ZrO₂, eV": {"over_valence": 4.01, "under_conduction": 1.2}, "from the edges of amorphous SiO₂, eV": {"over_valence": 4.63, "under_conduction": 2.85}, "at the fixed atoms of charge +2": {"vertical_level_eV": 4.83}, "at the fixed atoms of charge +1": {"vertical_level_eV": 2.32}, "eV in a cell of twice the area": 4.04}}, {"charges": "+1/0", "eV": {"HSE06": 4.09, "HISS": 4.74, "TASK": 3.77, "r²SCAN": 3.37}, "against monoclinic ZrO₂": {"in the gap": ["HSE06", "HISS", "TASK", "r²SCAN"]}, "in_HSE06": {"both_charges_can_be_the_lowest": true, "mass_weighted_distortion_angstrom_root_u": 2.9, "from the edges of monoclinic ZrO₂, eV": {"over_valence": 4.09, "under_conduction": 1.11}, "from the edges of amorphous SiO₂, eV": {"over_valence": 4.71, "under_conduction": 2.77}, "at the fixed atoms of charge +1": {"vertical_level_eV": 5.03, "relaxation_energy_eV": 0.93}, "at the fixed atoms of charge 0": {"vertical_level_eV": 3.06, "relaxation_energy_eV": 1.03}, "eV in a cell of twice the area": 4.1}}], "charge_states": [{"charge": "+2", "formation_energy_eV": {"HSE06": -1.86, "HISS": -2.79, "r²SCAN": -0.17}, "in_HSE06": {"net_spin_moment_mu_B": 0, "atoms": [{"atom": "Zr18", "bonds_angstrom": {"O87": 2.041, "O53": 2.093, "O131": 2.133, "O74": 2.134, "O102": 2.143, "O66": 2.302, "O119": 2.338}, "iao_charge": 1.62, "iao_charge_in_the_clean_stack": 1.6}, {"atom": "Zr13", "bonds_angstrom": {"O82": 2.058, "O107": 2.089, "O76": 2.142, "O131": 2.156, "O69": 2.169, "O125": 2.222, "O120": 2.224}, "iao_charge": 1.59, "iao_charge_in_the_clean_stack": 1.57}, {"atom": "Zr7", "bonds_angstrom": {"O103": 1.962, "O125": 1.974, "O131": 2.057, "O258": 2.071, "O119": 2.14}, "iao_charge": 1.6, "iao_charge_in_the_clean_stack": 1.56}, {"atom": "Zr4", "bonds_angstrom": {"O203": 1.967, "O126": 2.027, "O137": 2.105, "O120": 2.123, "O101": 2.187, "O209": 2.214}, "iao_charge": 1.62, "iao_charge_in_the_clean_stack": 1.65}, {"atom": "O131", "bonds_angstrom": {"Zr7": 2.057, "Zr18": 2.133, "Zr13": 2.156}, "bond_angles_degrees": [99.9, 113.9, 136.6], "iao_charge": -0.81, "iao_charge_in_the_clean_stack": -0.69}], "distances_across_the_defect_angstrom": {"Zr13–Zr7": 3.23, "Zr18–Zr7": 3.51, "Zr18–Zr13": 3.99}, "new_bonds_angstrom": {"Zr13–O131": 2.16, "Zr18–O131": 2.13}, "broken_bonds_angstrom": {"Zr4–O131": 3.34}, "largest_move_of_a_host_atom_angstrom": {"within 5 Å": 2.43, "beyond": 0.37}, "localised_orbitals": [{"eV": 4.53, "spin": "both", "filling": 0.0, "share_on_the_near_atoms": 0.72, "largest_shares": {"Zr7": 0.42, "Zr4": 0.09}}], "included_correction_for_periodic_images_eV": 0.08, "near_atoms_angstrom": {"O131": [-0.2, -0.14, -0.32], "Zr13": [-1.06, 1.75, 0.25], "Zr18": [0.4, -1.94, 0.67], "Zr7": [1.13, 0.49, -1.76], "O119": [1.86, -1.4, -1.08], "O53": [0.04, -0.9, 2.46], "O82": [0.78, 2.35, 0.95], "O125": [-0.04, 2.08, -1.7], "O76": [-2.28, 0.68, 1.65], "O120": [-2.68, 0.77, -0.92], "O87": [-1.57, -2.3, 1.05], "O103": [2.71, 1.1, -0.77], "O74": [2.3, -1.66, 1.6], "Zr11": [3.65, -0.63, 0.28], "O102": [0.45, -3.63, -0.64], "Zr4": [-2.8, -0.83, -2.3], "Zr24": [-1.98, -1.25, 2.92], "O126": [-2.2, -2.65, -1.63], "O69": [-1.49, 3.14, 1.86], "O107": [-2.0, 3.36, -0.69], "O258": [2.07, 1.21, -3.45], "O66": [0.74, -3.84, 1.92], "O101": [-4.23, -1.34, -0.72], "O209": [-3.01, 1.09, -3.38], "O203": [-2.16, -1.34, -4.09], "O137": [-4.68, -0.79, -3.26]}}, "change of HSE06's formation energy in a cell of twice the area, eV": -0.03}, {"charge": "+1", "formation_energy_eV": {"HSE06": 2.15, "HISS": 1.91, "r²SCAN": 3.09}, "in_HSE06": {"net_spin_moment_mu_B": 1, "atoms": [{"atom": "Zr18", "bonds_angstrom": {"O87": 2.035, "O53": 2.095, "O66": 2.113, "O102": 2.124, "O74": 2.136, "O119": 2.186}, "iao_charge": 1.53, "iao_charge_in_the_clean_stack": 1.6}, {"atom": "Zr13", "bonds_angstrom": {"O107": 2.061, "O82": 2.071, "O69": 2.138, "O125": 2.154, "O76": 2.161, "O120": 2.171}, "iao_charge": 1.42, "iao_charge_in_the_clean_stack": 1.57}, {"atom": "Zr7", "bonds_angstrom": {"O131": 1.9, "O125": 2.001, "O258": 2.082, "O103": 2.179, "O119": 2.212}, "iao_charge": 1.4, "iao_charge_in_the_clean_stack": 1.56}], "distances_across_the_defect_angstrom": {"Zr13–Zr7": 3.25, "Zr18–Zr7": 3.67, "Zr18–Zr13": 4.25}, "largest_move_of_a_host_atom_angstrom": {"within 5 Å": 0.41, "beyond": 0.13}, "hirshfeld_spins": {"Zr7": 0.31, "Zr13": 0.29, "Zr18": 0.14}, "hyperfine_couplings_MHz": [{"atom": "Zr7", "isotope": "Zr-91", "isotropic": -126.1, "principal_values": [-150.8, -116.6, -110.8]}, {"atom": "Zr13", "isotope": "Zr-91", "isotropic": -82.1, "principal_values": [-113.2, -70.0, -63.0]}, {"atom": "Zr18", "isotope": "Zr-91", "isotropic": -33.7, "principal_values": [-45.1, -29.3, -26.6]}, {"atom": "O82", "isotope": "O-17", "isotropic": -8.1, "principal_values": [-13.4, -5.6, -5.2]}], "localised_orbitals": [{"eV": 2.77, "spin": "up", "filling": 1.0, "share_on_the_near_atoms": 0.89, "largest_shares": {"Zr7": 0.25, "Zr13": 0.24, "Zr18": 0.1, "O82": 0.05}}, {"eV": 4.77, "spin": "down", "filling": 0.0, "share_on_the_near_atoms": 0.81, "largest_shares": {"Zr7": 0.22, "Zr13": 0.2, "Zr18": 0.13, "O119": 0.04}}, {"eV": 5.2, "spin": "up", "filling": 0.0, "share_on_the_near_atoms": 0.37, "largest_shares": {"Zr18": 0.1, "Zr7": 0.06, "Zr13": 0.06, "Zr14": 0.04}}], "included_correction_for_periodic_images_eV": 0.02, "near_atoms_angstrom": {"Zr7": [0.96, 0.47, -1.85], "Zr13": [-1.08, 1.87, 0.25], "Zr18": [0.49, -2.05, 0.77], "O119": [1.73, -1.37, -0.89], "O131": [-0.53, -0.61, -2.29], "O53": [0.08, -0.87, 2.45], "O82": [0.79, 2.38, 0.99], "O125": [-0.04, 2.18, -1.6], "O87": [-1.54, -2.14, 0.93], "O76": [-2.24, 0.72, 1.67], "O120": [-2.62, 0.84, -0.87], "O103": [2.75, 1.09, -0.77], "O74": [2.38, -1.67, 1.69], "Zr4": [-2.49, -0.83, -2.4], "Zr24": [-1.96, -1.21, 2.9], "Zr11": [3.64, -0.6, 0.27], "O102": [0.42, -3.65, -0.62], "O69": [-1.48, 3.2, 1.88], "O107": [-2.06, 3.43, -0.68], "O258": [2.07, 1.29, -3.41], "O66": [0.74, -3.79, 1.94]}}, "change of HSE06's formation energy in a cell of twice the area, eV": 0.0}, {"charge": "0", "formation_energy_eV": {"HSE06": 6.25, "HISS": 6.65, "r²SCAN": 6.47}, "in_HSE06": {"net_spin_moment_mu_B": 0, "atoms": [{"atom": "Zr18", "bonds_angstrom": {"O87": 2.04, "O53": 2.102, "O74": 2.14, "O102": 2.157, "O119": 2.198, "O66": 2.324}, "iao_charge": 1.39, "iao_charge_in_the_clean_stack": 1.6}, {"atom": "Zr13", "bonds_angstrom": {"O82": 2.079, "O107": 2.129, "O125": 2.134, "O76": 2.175, "O120": 2.184, "O69": 2.198}, "iao_charge": 1.34, "iao_charge_in_the_clean_stack": 1.57}, {"atom": "Zr7", "bonds_angstrom": {"O131": 1.901, "O125": 2.025, "O119": 2.151, "O258": 2.162, "O103": 2.23}, "iao_charge": 1.26, "iao_charge_in_the_clean_stack": 1.56}], "distances_across_the_defect_angstrom": {"Zr13–Zr7": 3.16, "Zr18–Zr7": 3.43, "Zr18–Zr13": 3.99}, "largest_move_of_a_host_atom_angstrom": {"within 5 Å": 0.21, "beyond": 0.06}, "localised_orbitals": [{"eV": 3.41, "spin": "both", "filling": 1.0, "share_on_the_near_atoms": 0.89, "largest_shares": {"Zr7": 0.24, "Zr13": 0.22, "Zr18": 0.19, "O119": 0.04}}], "included_correction_for_periodic_images_eV": 0.0, "near_atoms_angstrom": {"Zr18": [0.44, -1.9, 0.69], "Zr7": [0.94, 0.4, -1.81], "Zr13": [-1.03, 1.79, 0.24], "O119": [1.79, -1.39, -0.96], "O131": [-0.49, -0.65, -2.51], "O53": [0.06, -0.92, 2.51], "O125": [-0.05, 2.16, -1.61], "O82": [0.8, 2.44, 0.99], "O87": [-1.56, -2.17, 0.97], "O76": [-2.25, 0.68, 1.67], "O120": [-2.63, 0.82, -0.88], "O103": [2.78, 1.1, -0.76], "O74": [2.34, -1.65, 1.65], "Zr4": [-2.43, -0.82, -2.41], "O102": [0.43, -3.6, -0.63], "Zr11": [3.64, -0.59, 0.26], "Zr24": [-1.97, -1.22, 2.9], "O69": [-1.49, 3.17, 1.89], "O107": [-2.03, 3.41, -0.7], "O258": [2.1, 1.33, -3.37], "O66": [0.74, -3.84, 1.94]}}, "change of HSE06's formation energy in a cell of twice the area, eV": 0.0}], "to_add_to_HSE06's_formation_energies_eV": {"with O from monoclinic ZrO₂ that is in equilibrium with the element Zr": -5.4}, "agreement_of_the_functionals": {"formation_energies_of_one_sign": "3 of 3"}, "run_times": ["r²SCAN relaxation in our DFT code, 13 runs (266 to 267 atoms): 86 to 738 s each on 16 vCPUs (AMD EPYC, Intel Xeon, Intel Xeon 6975P-C).", "search of the defect's forms with the learned potential PET-MAD, 2 runs (266 atoms): 150 to 411 s each on 16 vCPUs (AMD EPYC, Intel Xeon).", "r²SCAN single point with a search for lower states in our DFT code, 4 runs (266 to 267 atoms): 264 to 1,142 s each on 16 vCPUs (AMD EPYC, Intel Xeon).", "r²SCAN rough single points on the proposed forms in our DFT code, 2 runs (266 atoms): 122 to 163 s each on 16 vCPUs (AMD EPYC).", "relaxations with a learned potential, and not DFT, 6 runs (266 atoms): 7 to 15 s each on one shared H100.", "HSE06 relaxation in our DFT code, 3 runs (266 to 267 atoms): 598 to 872 s each on 16 vCPUs (AMD EPYC, Intel Xeon).", "HSE06 single point with a search for lower states in our DFT code, 8 runs (266 to 267 atoms): 812 to 1,849 s each on 32 vCPUs (AMD EPYC, AMD EPYC 9755).", "HSE06 relaxation in our DFT code (266 atoms): 508 s on 32 vCPUs (AMD EPYC).", "HISS single point with a search for lower states in our DFT code, 3 runs (266 atoms): 1,003 to 2,194 s each on 32 vCPUs (AMD EPYC, AMD EPYC 9755).", "HISS single point with a search for lower states in our DFT code (267 atoms): 72 s on one H100.", "TASK single point with a search for lower states in our DFT code, 4 runs (266 to 267 atoms): 221 to 1,404 s each on 16 vCPUs (AMD EPYC, AMD EPYC 9755, Intel Xeon 6975P-C).", "HSE06 relaxation in our DFT code (534 atoms): 2,003 s on 60 vCPUs (Intel Xeon).", "HSE06 relaxation in our DFT code, 3 runs (533 atoms): 44 to 93 s each on one H100."]}